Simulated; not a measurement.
{"formula": "BiSb3Te6", "space_group": "R-3m", "property": "point defect", "of": {"defect": "Bi on Sb's site"}, "method": {"name": "DD-RSH-CAM supercell at one k-point, with the atoms held where r²SCAN+rVV10 left them after a search in PBEsol, and corrected for its size", "program": "VASP 6.6.1, with our DFT code for the band gap and the permittivities, and pydefect 0.10.1 for the correction", "known_error": "This sort of defect wasn't checked systematically, but donors' levels deeper than 0.1 eV were 0.4 eV from measured ones on average, and anion vacancies' 0.2 eV."}, "notes": ["Those differ slightly, which adds to the error of any difference between the runs, and can by itself fail a check.", "An electron that might trap itself beside it wasn't sought. Only the nearest neighbours are listed, so longer bonds may be left out.", "The remaining notes are on the crystal's structure and ground state.", "The ground state's band edges weren't searched for again with spin–orbit coupling, so its gap with that may be too wide. The ground state's two gaps alone don't show whether spin–orbit coupling has inverted the bands.", "Without spin–orbit coupling, the gap in r²SCAN+rVV10 of a compound of Pb, Bi or Po can be far wider than the real one, as it is in PbTe and Bi₂Te₃.", "With spin–orbit coupling a gap in r²SCAN+rVV10 is usually too narrow, unless the bands are inverted, so it needn't be nearer the real one than the gap without."], "caution": "Some of these results are doubtful; see the notes after them.", "structure": {"cell": {"a": 8.628, "c": 31.106}, "sites": [["Bi", "6c", 0, 0, 0.3984], ["Sb", "18h", 0.1659, 0.8341, 0.9363], ["Te", "3a", 0, 0, 0], ["Te", "6c", 0, 0, 0.2162], ["Te", "9e", 0.5, 0, 0], ["Te", "18h", 0.1621, 0.8379, 0.1192]], "relaxed_in": "r²SCAN+rVV10", "starting_structure": "an ordered model of a disordered alloy, made by putting other elements into a structure from the Materials Project or the Crystallography Open Database and relaxing it with the learned potential PET-OMat"}, "values": {"host_band_gap_eV": 0.38, "stable_charges": [0], "transition_levels": []}, "ground_state": {"method": "r²SCAN+rVV10", "program": "our DFT code", "energy_above_hull_meV_per_atom": 0, "magnetic_order": "none"}, "notes_on_the_results": {"notes": ["Charges from +2 to −2 were calculated, in a supercell of 60 atoms whose images lie 11.5 Å apart. There, at one mean-value k-point, away from Γ, VASP relaxed 13 defect structures with PBEsol, and then, with r²SCAN+rVV10, the best at each charge that the defect held. A relaxation stops, often at its first step in the second functional, once it is predicted to gain under 4 meV more in the first or 8 meV in the second, and that gain is counted. One that runs out of steps may have up to 50 meV left. The size correction (after Kumagai and Oba) uses a static permittivity of 26 to 154 by axis, from our DFT code's perturbation theory with r²SCAN. That functional gives this crystal a direct gap of only 0.39 eV, so the permittivity is a rough one, from a coarse k-mesh that avoids the points of high symmetry.", "VASP then ran DD-RSH-CAM on one of the defect's structures and on the perfect cell, with the atoms held. Those are the states that were stable in r²SCAN or might become so, and the hybrid hasn't tested any other charge. The valence-band top is the perfect cell's highest level, moved by r²SCAN's step from its k-point to the true top, and the gap of 0.4 eV is DD-RSH-CAM's by our DFT code. These values leave out spin–orbit coupling, which narrows the ground state's gap by 0.20 eV. DD-RSH-CAM's share of exact exchange falls from 100% at short range to 3% at long range, which is the inverse of the crystal's electronic permittivity, and is half way between at 0.4 Å.", "The defect is neutral at every Fermi level, with no level found in the gap. No positive state was found to be stable in the gap. No negative state was found to be stable in the gap.", "Counting from the valence-band top, the study from r²SCAN+rVV10's energies, in HSE06's gap of 0.5 eV, has no level in the gap.", "At a charge of 0, it has 6 Te at 3.07 to 3.24 Å, where Sb had 6 Te at 3.00 to 3.19 Å."]}, "run_times": {"this_property": ["Our DFT code, r²SCAN DFPT permittivity and Born charges with their ground state (20 atoms, 108 k-points, 108-point k-mesh for the density and further k-points of its own for the field's response): 7.5 min on 16 vCPUs (AMD EPYC).", "Our DFT code, RPA@r²SCAN dielectric matrix at one q-point with its ground state (20 atoms, 1 k-point, 2,789 empty bands, 100 eV screening cutoff): 64 s on 16 vCPUs (AMD EPYC).", "Our DFT code, DD-RSH-CAM single point (20 atoms, 25 k-points): 2.9 min on 16 vCPUs (AMD EPYC).", "Our DFT code, DD-RSH-CAM's screened stand-in single point with band energies (20 atoms, 25 k-points, bands at 5 k-points): 3.5 min on 32 vCPUs (AMD EPYC).", "Our DFT code, r²SCAN single point (20 atoms, 16 k-points): 11 s on 4 vCPUs (AMD EPYC).", "Our DFT code, r²SCAN single point (20 atoms, 108 k-points): 8 s on 16 vCPUs (AMD EPYC).", "Our DFT code, r²SCAN single point with band energies, 3 runs (20 atoms, 49 k-points): from 10 s (bands at 14 k-points) to 16 s (bands at 39 k-points) on 16 vCPUs (AMD EPYC), summing to 37 s.", "Our DFT code, r²SCAN single point with band energies (20 atoms, 36 k-points, bands at 4 k-points): 14 s on 4 vCPUs (AMD EPYC).", "Our DFT code, HSE06 single point with band energies (20 atoms, 25 k-points, bands at 5 k-points): 3.6 min on 32 vCPUs (AMD EPYC).", "Our DFT code, r²SCAN DFPT permittivity and Born charges with their ground state (20 atoms, 16 k-points): 5.5 min on 16 vCPUs (AMD EPYC).", "Our DFT code, r²SCAN DFPT Γ-point phonons with their ground state (20 atoms, 16 k-points): 32 min on 16 vCPUs (AMD EPYC).", "pydefect, finite-size charge corrections, 12 runs: 2 to 4 s each on 4 vCPUs (Intel Xeon), summing to 31 s.", "Its runs, timed or not, include those on the perfect crystal, and the semilocal search for the defect's structures."]}}